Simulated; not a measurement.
{"formula": "CaCo2GeC", "space_group": "Cmcm", "property": "Bader charges", "method": {"name": "r²SCAN, with Bader's analysis of the density", "program": "our DFT code", "known_error": "In our tests on over 100 crystals, our DFT code's and VASP's mean charges of an element differed by 0.01 e in the median, and by about 0.3 e at most, in perchlorates, where our DFT code's match a calculation with all the electrons."}, "notes": ["A Bader charge is not an oxidation state: in a salt it's usually smaller, and in an alloy it also counts how the atoms share the space.", "Our own script averages the atoms' charges, and gives any maximum of the density on a bond between two like atoms of a non-metal or metalloid to those atoms.", "Electrons between the atoms, as in an electride, count as an atom's unless the density has a maximum there.", "The remaining notes are on the crystal's structure and ground state.", "r²SCAN puts the magnetic metals Cr, Fe and Co too low in energy beside many of their compounds, so one that has been made can seem unstable, most of all where that element is among its competing phases."], "values": {"mean_charges_e": {"Ca": 1.41, "Co": -0.01, "Ge": -0.37, "C": -1.01}, "mean_basin_volumes_Å3": {"Ca": 11.8, "Co": 12.9, "Ge": 17.3, "C": 12.9}}, "structure": {"cell": {"a": 3.847, "b": 10.383, "c": 6.782}, "sites": [["Ca", "4c", 0, 0.4495, 0.25], ["Co", "8f", 0, 0.1604, 0.0589], ["Ge", "4c", 0, 0.7294, 0.25], ["C", "4a", 0, 0, 0]], "relaxed_in": "r²SCAN", "starting_structure": "a calculated one from the Alexandria database"}, "ground_state": {"method": "r²SCAN", "program": "our DFT code", "energy_above_hull_meV_per_atom": 96, "magnetic_order": "none"}, "run_times": {"this_property": ["Our DFT code, r²SCAN single point with Bader charges (10 atoms, 750 k-points): 48 s on 4 vCPUs (AMD EPYC)."]}}